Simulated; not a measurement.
{"formula": "RbSbBrF3", "space_group": "P-1", "property": "point defect", "of": {"defect": "Br on F's site", "site": ["F", "2i", 0.305, 0.6232, 0.415]}, "method": {"name": "r²SCAN supercell at one k-point, searched from several starting structures in PBEsol, corrected for its size, and set against HSE06's band edges", "program": "VASP 6.6.1, with our DFT code for the band edges and the permittivity, and pydefect 0.10.1 for the correction"}, "notes": ["The band edges are HSE06's, by our DFT code, 4.8 eV apart. Aligned by the mean electrostatic potential, HSE06's valence-band top lies 0.40 eV below r²SCAN's, and its conduction-band bottom 0.19 eV above r²SCAN's, whose gap is 4.18 eV with the supercell's settings. These values leave out spin–orbit coupling, which narrows the ground state's gap by 0.08 eV. Unless it is said below, a deep level stays put while those edges move, so its depth changes by that edge's shift.", "An electron that might trap itself beside it wasn't sought. Only the nearest neighbours are listed, so longer bonds may be left out.", "The remaining notes are on the crystal's structure and ground state.", "The gap of a halide in r²SCAN is typically 25 to 35% too narrow, by our tests."], "caution": "Some of these results are doubtful; see the notes after them.", "values": {"stable_charges": null, "transition_levels": null, "formation_energy_with_fermi_level_at_valence_band_top_eV": null, "formation_energy_with_fermi_level_in_mid_gap_eV": null}, "structure": {"cell": {"a": 4.494, "b": 7.7, "c": 8.97, "alpha": 110.45, "beta": 100.04, "gamma": 104.07}, "sites": [["Rb", "2i", 0.0148, 0.189, 0.3504], ["Sb", "2i", 0.314, 0.6608, 0.2078], ["Br", "2i", 0.437, 0.2675, 0.0714], ["F", "2i", 0.2209, 0.2584, 0.6988], ["F", "2i", 0.305, 0.6232, 0.415], ["F", "2i", 0.3962, 0.9446, 0.3189]], "relaxed_in": "r²SCAN", "starting_structure": "a measured one from the Crystallography Open Database"}, "ground_state": {"method": "r²SCAN", "program": "our DFT code", "energy_above_hull_meV_per_atom": 0, "magnetic_order": "none"}, "notes_on_the_results": {"notes": ["Charges from +2 to −2 were calculated, in a supercell of 48 atoms whose images lie 9.8 Å apart. There, at one mean-value k-point, away from Γ, VASP relaxed 16 defect structures with PBEsol, and then, with r²SCAN, the best at each charge that the defect held. A relaxation stops, often at its first step in the second functional, once it is predicted to gain under 4 meV more in the first or 8 meV in the second, and that gain is counted. One that runs out of steps may have up to 50 meV left. The size correction (after Kumagai and Oba) uses a static permittivity of 5.6 to 10.1 by axis. Of three sites it is on the one that is lowest at a charge of 0, by 0.10 and 0.11 eV in PBEsol. Its other charges were started only there, and on another site its levels may differ.", "The defect's levels aren't settled, since at a charge of +2 and −2 the whole cell rearranged. Started from the same rearrangement, the perfect supercell gains nothing that matters in PBEsol, so the rearrangement is the defect's own, and reaches too far for this cell.", "The study goes on without counting those runs of the defect, so none of the numbers below is settled. That leaves no calculated state at a charge of +2 and −2, though one there may be stable. It may lie far lower, so any formation energy below may be far too high, and any charge beyond those that were calculated is a guess. As the Fermi level rises through the gap, the defect's charge goes from +1 to 0, then −1. (+1/0) lies 0.89 eV above the valence-band top and 3.88 eV below the conduction-band bottom: its hole traps itself on and around one Sb (one with 3 Br and 2 F neighbours). That comes from the closed shell's own orbital, counted from the band edge, which avoids the self-interaction that spreads such a carrier. This level moves with that edge, so HSE06's shift is no part of its depth. In our tests a carrier that spreads this far over its neighbours came out 0.2 to 0.3 eV too deep in a cell of the usual size. This study doesn't try the perfect crystal, which may trap a hole as deeply by itself. (0/−1) lies 4.00 eV above the valence-band top and 0.77 eV below the conduction-band bottom.", "At a charge of 0, it has 1 Sb at 2.58 Å, 2 F at 3.08 Å and 3 Rb at 3.17 to 3.26 Å, where F had 1 Sb at 1.98 Å, 1 F at 2.62 Å and 3 Rb at 2.92 to 3.08 Å, and lies 0.5 Å off the site. At a charge of −1, with one unpaired electron and 66% of the atoms' spin on one Sb, it has 1 Sb at 2.60 Å, 3 F at 3.08 to 3.14 Å and 3 Rb at 3.15 to 3.30 Å, where F had 1 Sb at 1.98 Å, 2 F at 2.62 to 3.12 Å and 3 Rb at 2.92 to 3.08 Å, and lies 0.5 Å off the site, and one F atom has moved 0.8 Å towards the defect's site. At a charge of +1 the defect has the trapped hole. 30% of its orbital is on one Sb, with 57% in all on three Br and 7% on one F nearby. The Sb's 2 bonds to F, of 1.98 Å, shorten by 0.04 Å, and its 3 bonds to Br, of 2.58 to 3.08 Å, shorten by between 0.06 and 0.31 Å. The Sb moves 0.23 Å relative to those neighbours.", "Formation energy, not settled: 0.67 eV with the Fermi level in mid-gap (−0.23 eV at the valence-band top and −0.11 eV at the conduction-band bottom), under the conditions of growth that favour the defect most, with chemical potentials, counted from the elements at 0 K, of −1.08 eV for Br and −3.41 eV for F, in equilibrium with Br₂ gas at 1000 K and 1 bar, elemental Sb and solid Rb₂SbBr₃F₂ (structure by analogy). Under the conditions that favour it least, it costs 0.11 eV more. Where the energy is below zero, the defect would form until it had moved the Fermi level.", "At a charge of +1 the defect can capture an electron from the conduction-band bottom, which frees 3.88 eV. Its luminescence isn't settled, since its levels aren't, so these numbers are only for information. The atoms then move, by 5.9 amu^½ Å in mass-weighted distance, and give 1.04 eV to phonons, so the emission peaks at 2.84 eV. Of that relaxation, 0.39 eV is the correction for the cell's size, mostly for the ions' polarisation beyond it. The motion and its forces are only those within the cell. By the forces that set off that motion, the phonons' mean energy is 32 meV, and so the Huang–Rhys factor is 33. That makes the band 0.43 eV wide at half its height in the cold, and 0.58 eV at 300 K. The two states' parabolas cross 1.9 eV up, which is the classical barrier to capture without light. Any error in HSE06's gap passes into these energies.", "At a charge of +2, −1 and −2 at least one starting structure didn't settle, or rearranged the whole cell, and is left out.", "These further numbers aren't settled. States at a charge of +2 and −2 aren't counted, since the whole cell rearranged. If they are counted, then by r²SCAN's own states, at +2, +1, 0, −1 and −2, without the trapped one, (+2/0) lies 0.29 eV above the valence-band top, and (0/−2) lies 1.21 eV below the conduction-band bottom."], "on_the_method": {"known_error": "This sort of defect wasn't checked systematically, but donors' levels deeper than 0.1 eV were 0.4 eV from measured ones on average, and anion vacancies' 0.6 eV; formation energies were 0.5 eV off for Schottky and Frenkel pairs, nearly all in halides, and a like calculation of neutral oxygen vacancies was 0.8 eV off."}}, "run_times": {"this_property": ["Our DFT code, r²SCAN single point (12 atoms, 45 k-points): 10 s on 4 vCPUs (Intel Xeon).", "Our DFT code, r²SCAN single point (12 atoms, 168 k-points): 9 s on 16 vCPUs (AMD EPYC).", "Our DFT code, HSE06 single point with band energies (12 atoms, 24 k-points, bands at 5 k-points): 96 s on 16 vCPUs (AMD EPYC).", "Our DFT code, r²SCAN single point with band energies (12 atoms, 84 k-points, bands at 4 k-points): 15 s on 4 vCPUs (Intel Xeon).", "Our DFT code, r²SCAN DFPT Γ-point phonons, permittivity and Born charges with their ground state (12 atoms, 45 k-points, further k-points of its own for the field's response): 31 s on 16 vCPUs (AMD EPYC).", "pydefect, finite-size charge corrections, 19 runs: 2 to 6 s each on 4 vCPUs, summing to 51 s.", "Its runs, timed or not, include those on the perfect crystal, and any on an element, but not those behind its hull of competing phases."]}}